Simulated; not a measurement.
{"formula": "Cs2AmTe3O12", "space_group": "R-3m", "property": "effective masses", "method": {"name": "r²SCAN without spin–orbit coupling or phonons, as the bare bands' conductivity masses, averaged over each edge's carriers at 300 K", "program": "The DFT code and BoltzTraP2 26.3.1"}, "notes": ["A carrier's mass is the harmonic mean over directions.", "The distance to the next band is the least at one k-point, among the states within 0.1 eV of the edge.", "The masses are averaged over magnetic domains.", "The moments are held in their order, which a real crystal may have lost at 300 K. Another order, even of nearly the same energy, can halve or double a heavy mass.", "In reality an actinide's 5f bands are much changed by spin–orbit coupling and by correlation, which are left out, so the figures for any edge that is made of them are only a rough guide.", "The remaining notes are on the crystal's structure and ground state.", "Nearly all the compounds of Am from which the hull is built are copies of like elements' compounds, so a missing competing phase is likelier than usual.", "A partly filled 5f shell has several states in r²SCAN, and a calculation can end in one that is up to 0.1 eV per atom above the lowest, with another gap and another ranking of the magnetic orders. In our tests against measurement, r²SCAN bound trivalent americium too weakly, by about 0.8 eV for each Am atom, and tetravalent by 0.4. So it can make americium divalent where it really isn't.", "r²SCAN puts the filled 5f levels of americium too high and the empty ones too low, so the real gap may be much wider than r²SCAN's, as it was by 1.5 to 2 eV in our tests of three dioxides.", "With spin–orbit coupling a gap in r²SCAN is usually too narrow, so it needn't be nearer the real one than the gap without.", "r²SCAN can choose the wrong magnetic order, or give one to a crystal that really has none."], "caution": "Some of these results are doubtful; see the notes after them.", "values": {"electron_mass_mₑ": 5.7, "electron_masses_by_direction_mₑ": {"in the ab plane": 6.9, "along c": 4.3}, "electron_density_of_states_mass_mₑ": 5.8, "effective_density_of_conduction_states_at_300_K_per_cm3": 3.5e+20, "distance_to_the_next_conduction_band_of_its_spin_eV": 0.01, "hole_mass_mₑ": 11, "hole_masses_by_direction_mₑ": {"in the ab plane": 14, "along c": 7.9}, "hole_density_of_states_mass_mₑ": 7.3, "effective_density_of_valence_states_at_300_K_per_cm3": 4.9e+20, "distance_to_the_next_valence_band_of_its_spin_eV": 0.0}, "structure": {"cell": {"a": 7.277, "c": 19.168}, "sites": [["Cs", "6c", 0, 0, 0.3793], ["Am", "3a", 0, 0, 0], ["Te", "9d", 0.5, 0, 0.5], ["O", "18h", 0.1308, 0.8692, 0.185], ["O", "18h", 0.1368, 0.8632, 0.9295]], "relaxed_in": "r²SCAN", "starting_structure": "a guess, made by putting other elements into another crystal's structure, with its cell estimated from like compounds, by learned potentials and a fit to DFT's volumes"}, "ground_state": {"method": "r²SCAN", "program": "dft", "energy_above_hull_meV_per_atom": 0, "magnetic_order": "antiferromagnetic"}, "notes_on_the_results": {"notes": ["Spin–orbit coupling, which is left out, takes much of r²SCAN's gap, so the real masses may be far from these, and even several times lighter.", "The gap of these bands, 1.24 eV, is well under HSE06's, 3.22, so their edges may be other states than the real ones, or have other shapes.", "The magnetic cell is twice as large as the crystal's primitive cell. That folds the bands, so the next band can be the same one, brought from another wavevector.", "A check of the slopes at some points suggests that the interpolation makes the holes about 9% too heavy.", "The remaining notes are on the crystal's structure and ground state.", "The ground state's moments on americium are the spins alone, without the orbital moments that spin–orbit coupling brings. The real moments on americium, and their order, may be quite different, or they may vanish.", "The ground state's band edges weren't searched for again with spin–orbit coupling, so its gap with that may be too wide."], "on_the_method": {"known_error": "We have no test on magnets or on bands as narrow as its electrons' and holes', whose masses depend strongly on the functional, and whose real carriers often hop as small polarons."}}, "run_times": {"this_property": ["r²SCAN single point with band energies, 5 runs (36 atoms, 100 k-points, spin-polarised): from 88 s (bands at 32 k-points) to 11 min (bands at 320 k-points) on 16 vCPUs (Intel Xeon), summing to 32 min.", "BoltzTraP2, band interpolation and Boltzmann transport (36 atoms, 12 bands, 293 irreducible k-points): 4 s on 4 vCPUs (Intel Xeon).", "Together these used 8.5 vCPU-hours."]}}